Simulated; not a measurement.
{"formula": "Ce4AuN4Br3", "space_group": "Amm2", "property": "effective masses", "method": {"name": "r²SCAN without spin–orbit coupling or phonons, as the bare bands' conductivity masses, averaged over each edge's carriers at 300 K", "program": "The DFT code and BoltzTraP2 26.3.1"}, "notes": ["A carrier's mass is the harmonic mean over directions.", "The distance to the next band is the least at one k-point, among the states within 0.1 eV of the edge.", "A density-of-states mass gives the effective density of states at 300 K, and can lie under the conductivity mass where a band isn't parabolic.", "Spin–orbit coupling on its heavy atoms can change the masses markedly.", "Values are capped at 50 mₑ. A heavier mass is only rough, and the interpolation's noise can make it far too light.", "Coordinates of k are in the reciprocal axes of the conventional cell.", "The remaining notes are on the crystal's structure and ground state.", "In our tests on compounds of Rh, Ir, Pd, Pt or Au with oxygen or a halogen, the gap in r²SCAN was typically 30 to 50% narrower than HSE06's, which may itself be too wide."], "caution": "Some of these results are doubtful; see the notes after them.", "structure": {"cell": {"a": 3.962, "b": 7.938, "c": 15.417}, "sites": [["Ce", "2a", 0, 0, 0], ["Ce", "2a", 0, 0, 0.4997], ["Ce", "4e", 0.5, 0.2494, 0.6463], ["Au", "2a", 0, 0, 0.7538], ["N", "2b", 0.5, 0, 0.0732], ["N", "2b", 0.5, 0, 0.5706], ["N", "4d", 0, 0.2493, 0.5718], ["Br", "2a", 0, 0, 0.2506], ["Br", "4e", 0.5, 0.2389, 0.8891]], "relaxed_in": "r²SCAN", "starting_structure": "a calculated one, made by putting other elements into a structure from the Materials Project or the Crystallography Open Database and relaxing it with the learned potential PET-OMat"}, "values": {"electron_mass_mₑ": 46, "electron_masses_by_direction_mₑ": {"along b": 34, "along a": 41, "along c": "over 50"}, "electron_density_of_states_mass_mₑ": 34, "effective_density_of_conduction_states_at_300_K_per_cm3": 5.1e+21, "conduction_bottom_at": "Γ", "distance_to_the_next_conduction_band_eV": 0.0, "hole_mass_mₑ": 1.7, "hole_masses_by_direction_mₑ": {"along b": 0.78, "along a": 2.8, "along c": 12}, "hole_density_of_states_mass_mₑ": 3.1, "effective_density_of_valence_states_at_300_K_per_cm3": 1.3e+20, "valence_top_at": "zone-boundary point k = (0, 0.5, 0.5)", "distance_to_the_next_valence_band_eV": 0.3}, "ground_state": {"method": "r²SCAN", "program": "dft", "energy_above_hull_meV_per_atom": 55, "magnetic_order": "none"}, "notes_on_the_results": {"notes": ["Electrons, whose edge lies at Γ: 34.5 mₑ along b, 41.3 along a and 80 along c, with a harmonic mean of 45.7. Their density-of-states mass, with all bands and valleys, is 34.4 mₑ. At the edge's own wavevector, the next band lies 0.05 eV higher. Among the states within 0.1 eV of the edge, that vertical distance falls to zero.", "HSE06 puts the conduction bottom at zone-boundary point k = (0, 0.5, 0.5), so the electrons' masses may differ from these.", "With spin–orbit coupling the conduction bottom is at a point near k = (0.29, 0.5, 0.42), so the electrons' masses may differ from these.", "The conduction band may be cerium's 4f, which r²SCAN misplaces."], "on_the_method": {"known_error": "We have no test on bands as narrow as its electrons', whose masses depend strongly on the functional, and whose real carriers often hop as small polarons."}}, "run_times": {"this_property": ["r²SCAN single point with band energies (12 atoms, 32 k-points, bands at 48 k-points): 16 s on 4 vCPUs (AMD EPYC).", "r²SCAN single point with band energies, 4 runs (12 atoms, 32 k-points): from 19 s (bands at 320 k-points) to 51 s (bands at 243 k-points) on 16 vCPUs, summing to 2.0 min.", "BoltzTraP2, band interpolation and Boltzmann transport (12 atoms, 27 bands, 506 irreducible k-points): 12 s on 4 vCPUs (Intel Xeon).", "Together these used 34 vCPU-minutes."]}}